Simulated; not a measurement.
{"formula": "RuC4O4", "space_group": "Ibam", "property": "point defect", "of": {"defect": "C vacancy", "site": ["C", "8j", 0.2578, 0.9403, 0]}, "method": {"name": "r²SCAN+rVV10 supercell at one k-point, searched from several starting structures in PBEsol, corrected for its size, and set against HSE06's band edges", "program": "VASP 6.6.1, with our DFT code for the band edges and the permittivity, and pydefect 0.10.1 for the correction"}, "notes": ["Charges from +2 to −2 were calculated, in a supercell of 90 atoms whose images lie 11.6 Å apart. There, at one mean-value k-point, away from Γ, VASP relaxed 13 defect structures with PBEsol, and then, with r²SCAN+rVV10, the best at each charge that the defect held. A relaxation stops, often at its first step in the second functional, once it is predicted to gain under 4 meV more in the first or 8 meV in the second, and that gain is counted. One that runs out of steps may have up to 50 meV left. The size correction (after Kumagai and Oba) uses a static permittivity of 3.4 to 11.5 by axis. Of two sites it is on the one that is lowest at a charge of 0, by 0.11 eV in PBEsol. Its other charges were started only there, and on another site its levels may differ.", "The remaining notes are on the crystal's structure and ground state.", "The gap in r²SCAN+rVV10 is typically 20 to 30% too narrow, by our tests."], "caution": "Some of these results are doubtful; see the notes after them.", "values": {"host_band_gap_eV": 3.11, "stable_charges": [0, -1, -2], "transition_levels": [{"charges": "0/-1", "above_valence_band_eV": 1.17, "below_conduction_band_eV": 1.94}, {"charges": "-1/-2", "above_valence_band_eV": 1.94, "below_conduction_band_eV": 1.17}], "formation_energy_with_fermi_level_at_valence_band_top_eV": {"+2": 2.32, "+1": 1.53, "0": 1.37, "-1": 2.54, "-2": 4.48}, "formation_energy_with_fermi_level_in_mid_gap_eV": 0.98, "growth_for_these_energies": {"favours_the_defect": "most", "chemical_potentials_from_elements_at_0_K_eV": {"C": 0.0}, "in_equilibrium_with": ["the phases into which the crystal would decompose, in its place", "elemental C"]}, "unpaired_electrons": {"0": 0, "-1": 1, "-2": 0}, "capture_of_a_carrier": {"charge_before": 0, "captures": "electron", "zero_phonon_line_eV": 1.94, "relaxation_energy_eV": 1.31, "mean_phonon_energy_meV": null, "huang_rhys_factor": null, "classical_barrier_to_nonradiative_capture_eV": null, "emission_peak_if_radiative_eV": null, "emission_width_at_300_K_eV": null}}, "structure": {"cell": {"a": 6.768, "b": 13.975, "c": 5.726}, "sites": [["Ru", "4c", 0, 0, 0], ["C", "8j", 0.1211, 0.1257, 0], ["C", "8j", 0.2578, 0.9403, 0], ["O", "8j", 0.0904, 0.4045, 0], ["O", "8j", 0.1923, 0.1998, 0]], "relaxed_in": "r²SCAN+rVV10", "starting_structure": "a calculated one from the Materials Project"}, "ground_state": {"method": "r²SCAN+rVV10", "program": "our DFT code", "energy_above_hull_meV_per_atom": 230, "magnetic_order": "none"}, "notes_on_the_results": {"notes": ["Aligned by the mean electrostatic potential, HSE06's valence-band top lies 0.13 eV below r²SCAN+rVV10's, and its conduction-band bottom 0.53 eV above r²SCAN+rVV10's, whose gap is 2.45 eV with the supercell's settings. Unless it is said below, a deep level stays put while those edges move, so its depth changes by that edge's shift.", "No positive state was found to be stable in the gap (though the crossing (+1/0) lies only 0.16 eV inside the valence band).", "At a charge of 0, one O atom nearby moves 3.2 Å, into the empty site, and then has 1 C at 1.27 Å. At a charge of −1, with one unpaired electron and 65% of the atoms' spin on one Ru and one O, one O atom nearby moves 1.6 Å, into the empty site, and then has 1 C at 1.24 Å. At a charge of −2, one O atom nearby moves 1.8 Å, into the empty site, and then has 1 C at 1.30 Å.", "These energies put the crystal 230 meV per atom above its competing phases of other formulas, so it is taken as level with them, which narrows the chemical potentials' range or fixes them.", "At a charge of 0 the defect can capture an electron from the conduction-band bottom, which frees 1.94 eV. The atoms then rearrange, by 13.9 amu^½ Å in mass-weighted distance, and give 1.31 eV to phonons, so the emission peaks at 0.63 eV. Of that relaxation, 0.19 eV is the correction for the cell's size, mostly for the ions' polarisation beyond it. The motion and its forces are only those within the cell. An atom moves by 1.5 Å or more, so that distance is too long if a like site lies nearer. By the forces that set off that motion, the phonons' mean energy is 45 meV, and so the Huang–Rhys factor is 29. That makes the band 0.57 eV wide at half its height in the cold, and 0.68 eV at 300 K. The two states' parabolas cross 0.08 eV up, which is the classical barrier to capture without light. Any error in HSE06's gap passes into these energies. One pair of parabolas doesn't describe so long a move, so the phonons' energy, the Huang–Rhys factor and the barrier can't be trusted. By these energies so much of what the capture frees goes to phonons that it would hardly give light, so its peak and width are only for information. The electron is taken from its band's edge, though by this method it first traps itself in this crystal, by 0.48 eV, which would lower the zero-phonon line by as much. In our tests in GaN, this method's emission peaks were 0.15 to 0.9 eV too low.", "At a charge of −2 at least one starting structure didn't settle, or rearranged the whole cell, and is left out.", "O₂ is taken as no richer than at 1000 K and 1 bar, and all else is at 0 K. With the Fermi level less than 0.87 eV below the conduction-band bottom its energy is below zero, so it would form until it had pushed the Fermi level back. No growth is in equilibrium with so unstable a crystal. Its own atoms' chemical potentials are on average 0.23 eV higher than those that are used, and one element's may be many times that, which would shift the formation energies, but not the levels.", "At a charge of +2 and +1, where it isn't stable, the last carriers may be the band's own, which only so small a cell holds near the defect. Only the nearest neighbours are listed, so longer bonds may be left out. In such a compound of Ru, HSE06's gap may be too wide as well as too narrow, and the levels' depths err with it. The edges' error also passes into the formation energies of charged states, and of those with a shallow or localised carrier."], "on_the_method": {"known_error": "This sort of defect wasn't checked systematically, but donors' levels deeper than 0.1 eV were 0.4 eV from measured ones on average, and anion vacancies' 0.6 eV; formation energies were 0.5 eV off for Schottky and Frenkel pairs, nearly all in halides, and a like calculation of neutral oxygen vacancies was 0.8 eV off."}}, "run_times": {"this_property": ["Our DFT code, r²SCAN single point, 2 runs (18 atoms): 6 s (32 k-points) and 21 s (147 k-points) on 4 vCPUs.", "Our DFT code, r²SCAN single point with band energies (18 atoms, 32 k-points, bands at 62 k-points): 7 s on 16 vCPUs (AMD EPYC).", "Our DFT code, r²SCAN single point with band energies (18 atoms, 32 k-points, bands at 15 k-points): 20 s on 4 vCPUs (Intel Xeon).", "Our DFT code, HSE06 single point with band energies (18 atoms, 32 k-points, bands at 1 k-point): 43 s on 16 vCPUs (AMD EPYC).", "Our DFT code, r²SCAN single point with band energies (18 atoms, 75 k-points, bands at 4 k-points): 10 s on 4 vCPUs (Intel Xeon 6975P-C).", "Our DFT code, r²SCAN DFPT Γ-point phonons, permittivity and Born charges with their ground state (18 atoms, 72 k-points, further k-points of its own for the field's response): 41 s on 16 vCPUs (AMD EPYC).", "pydefect, finite-size charge corrections, 19 runs: 2 to 4 s each on 4 vCPUs, summing to 42 s.", "Its runs, timed or not, include those on the perfect crystal, and any on an element, but not those behind its hull of competing phases."]}}